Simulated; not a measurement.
{"formula": "GeAs4Se8", "space_group": "F-43m", "property": "quasiparticle band gap", "method": {"name": "G₀W₀ from r²SCAN, without phonons or spin–orbit coupling, but for the values that name the coupling", "program": "dft", "known_error": "In our tests on 44 semiconductors without heavy atoms, none an oxide, G₀W₀ from r²SCAN missed the measured band gap by 0.15 eV on average, and was more often too wide."}, "notes": ["For the gap with spin–orbit coupling, each band edge is moved as the coupling moves it in r²SCAN.", "The DFT code gives the quasiparticle levels, and our own scripts extrapolate them in plane waves and k-points and interpolate them onto a denser mesh of k-points."], "values": {"band_gap_eV": 0.94, "gap_type": "indirect", "valence_top_at": "X", "conduction_bottom_at": "L", "least_direct_gap_eV": 1.44, "least_direct_gap_at": "L", "numerical_error_eV": 0.14, "quasiparticle_weight_at_valence_top": 0.75, "quasiparticle_weight_at_conduction_bottom": 0.76, "gap_between_the_same_states_in_r²SCAN_eV": 0.56, "gap_between_the_same_states_with_bare_exchange_eV": 5.1, "band_gap_with_spin_orbit_eV": 0.91, "least_direct_gap_with_spin_orbit_eV": 1.4}, "structure": {"cell": {"a": 10.975}, "sites": [["Ge", "4a", 0, 0, 0], ["As", "16e", 0.3858, 0.3858, 0.3858], ["Se", "16e", 0.1243, 0.1243, 0.1243], ["Se", "16e", 0.6191, 0.6191, 0.6191]], "relaxed_in": "r²SCAN+rVV10", "starting_structure": "a calculated one from the Open Quantum Materials Database"}, "ground_state": {"method": "r²SCAN+rVV10", "program": "dft", "energy_above_hull_meV_per_atom": 47, "band_gap_eV": 0.55, "magnetic_order": "none"}, "notes_on_the_results": {"notes": ["G₀W₀ starts from r²SCAN without rVV10, whose gap on this structure is 0.56 eV.", "On 27 k-points, with the screening and the empty bands cut off at 100 eV, G₀W₀'s gap is an unconverged 0.90 eV. Extrapolating the mesh, from 16 and 27 points, changes that by +0.03 eV. Extrapolating the basis, by runs with harder PAW files and cutoffs of up to 260 eV on a coarser mesh, and by a remainder that is fitted to higher cutoffs in small cells, changes it by +0.01 eV. An edge lies between the mesh's points, where the correction is interpolated. The numerical error is about ±0.14 eV, mostly from carrying the basis's effect from the coarser mesh to the edge states."]}, "run_times": {"this_property": ["G₀W₀@r²SCAN quasiparticle energies with their ground state, 4 runs (13 atoms): from 10 s (1 k-point, 851 bands, 100 eV screening cutoff) to 42 s (16 k-points, 851 bands, 100 eV screening cutoff) on 4 vCPUs, summing to 1.8 min.", "G₀W₀@r²SCAN quasiparticle energies with their ground state, 2 runs (13 atoms): 26 s (3×3×3 k-mesh, 851 bands, 100 eV screening cutoff) and 39 s (1 k-point, 3,247 bands, 260 eV screening cutoff) on 16 vCPUs (AMD EPYC).", "r²SCAN+rVV10 single point with band energies (13 atoms, 4×4×4 k-mesh, bands at 4 k-points): 7 s on 4 vCPUs (AMD EPYC 9R45).", "r²SCAN single point, 2 runs (13 atoms): 10 s (3×3×3 k-mesh) and 18 s (5×5×5 k-mesh) on 4 vCPUs (Intel Xeon).", "r²SCAN single point with band energies, 2 runs (13 atoms, 4×4×4 k-mesh): 14 s (bands at 34 k-points) and 15 s (bands at 21 k-points) on 4 vCPUs.", "r²SCAN+SOC single point with band energies (13 atoms, 4×4×4 k-mesh, with a search for the band edges over many further k-points): 18 s on 16 vCPUs (AMD EPYC).", "Together these used 34 vCPU-minutes."]}}